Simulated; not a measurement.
{"formula": "MnZn", "space_group": "P4/nmm", "property": "magnetic ground state among collinear orders", "method": {"name": "r²SCAN", "program": "dft", "known_error": "On metals of V to Ni other than oxides and halides in our tests, it told rightly whether a magnet has a net moment or is an antiferromagnet in 82 of 96, made strong magnets' net moments 14% too large on average, and gave moments to 13 of 22 that have no magnetic order. Its competing phases and elements may have used any of our builds. Put on one zero, their energies agreed within 0.13 meV per atom in nine of ten, but about one magnetic run in fifty ended in another state."}, "notes": ["The moments are spins alone, and a site's is that within a sphere whose radius is about 0.4 of its atom's shortest bond.", "Plain r²SCAN's moments in the antiferromagnetic metals that we tested were about right where the measured ones are large, but 1 to 2 μB too high where those are about 2 μB or less. Plain r²SCAN also gives moments, small or large, to many metals that have no magnetic order.", "r²SCAN's large moments on Mn made several metals' volumes over 5% too large in our tests."], "caution": "Some of these results are doubtful; see the notes after them.", "structure": {"origin_choice": 2, "cell": {"a": 2.875, "c": 6.918}, "sites": [["Mn", "2c", 0.25, 0.25, 0.126], ["Zn", "2c", 0.25, 0.25, 0.6215]], "relaxed_in": "r²SCAN", "starting_structure": "a calculated one from the Open Quantum Materials Database"}, "values": {"magnetic_order": "antiferromagnetic", "kind_of_order_is_decided_in_this_method": true, "net_moment_μB_per_formula_unit": 0.0, "site_moments_μB": {"Mn": [3.77, -3.77], "Zn": [0.05, -0.05]}, "list_of_orders": [{"order": "the ground state's order (spins opposed in all of the Mn–Mn pairs at 2.68 Å, none at 2.87 Å and all at 5.56 Å)", "energy_meV_per_magnetic_atom": -67}, {"order": "spins opposed in all of the Mn–Mn pairs at 2.68 Å, none at 2.87 Å and none at 5.56 Å", "energy_meV_per_magnetic_atom": -53}, {"order": "parallel spins", "energy_meV_per_magnetic_atom": 0}, {"order": "spins opposed in none of the Mn–Mn pairs at 2.68 Å, none at 2.87 Å and all at 5.56 Å", "energy_meV_per_magnetic_atom": 3.7}]}, "ground_state": {"method": "r²SCAN", "program": "dft", "energy_above_hull_meV_per_atom": 48}, "notes_on_the_results": {"notes": ["By their coarse meshes of k-points, the list's energies can be several meV off.", "The crystal lies 48 meV per atom above another structure of this formula, a measured one (COD 1522571) in space group Pm-3m.", "Spins are opposed in all of the Mn–Mn pairs at 2.68 Å and in none at 2.87 Å. The spins form alternating (001) layers, 1.7 to 5.2 Å apart.", "This is the lowest state found from 28 collinear starts. The list's distances and energies, per Mn, are from rougher runs with fewer k-points, on one structure close to the final one. With the two compared states relaxed and with the full k-points, this state lies 50 meV per Mn below parallel spins. The list leaves out further states, from +72 up."]}}